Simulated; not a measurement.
{"formula": "Zr3Ni4As4", "space_group": "Pm", "property": "Bader charges", "method": {"name": "r²SCAN, with Bader's analysis of the density", "program": "our DFT code", "known_error": "In our tests on over 100 crystals, our DFT code's and VASP's mean charges of an element differed by 0.01 e in the median, and by about 0.3 e at most, in perchlorates, where our DFT code's match a calculation with all the electrons."}, "notes": ["Sites are numbered by element in the order of the structure's list, and are given only where an element's atoms differ by 0.05 e or more.", "A Bader charge is not an oxidation state: in a salt it's usually smaller, and in an alloy it also counts how the atoms share the space.", "Our own script averages the atoms' charges, and gives any maximum of the density on a bond between two like atoms of a non-metal or metalloid to those atoms.", "Electrons between the atoms, as in an electride, count as an atom's unless the density has a maximum there."], "values": {"mean_charges_e": {"Zr": 1.6, "Ni": -0.2, "As": -1.0}, "charges_of_unlike_sites_e": {"Zr1": 1.61, "Zr2": 1.55, "Zr3": 1.64, "Ni1": -0.22, "Ni2": -0.11, "Ni3": -0.23, "Ni4": -0.25, "As1": -0.91, "As2": -0.83, "As3": -1.03, "As4": -1.22}, "mean_basin_volumes_Å3": {"Zr": 13.7, "Ni": 13.2, "As": 20.9}}, "structure": {"cell": {"a": 6.445, "b": 3.821, "c": 7.204, "beta": 90.36}, "sites": [["Zr", "1a", 0, 0, 0], ["Zr", "1a", 0.4917, 0, 0.8632], ["Zr", "1b", 0.5374, 0.5, 0.4844], ["Ni", "1a", 0.3983, 0, 0.2367], ["Ni", "1a", 0.8749, 0, 0.6185], ["Ni", "1b", 0.1665, 0.5, 0.734], ["Ni", "1b", 0.6567, 0.5, 0.1164], ["As", "1a", 0.24, 0, 0.5464], ["As", "1a", 0.7772, 0, 0.3013], ["As", "1b", 0.2808, 0.5, 0.0742], ["As", "1b", 0.7891, 0.5, 0.7972]], "relaxed_in": "r²SCAN", "starting_structure": "a calculated one from the Open Quantum Materials Database"}, "ground_state": {"method": "r²SCAN", "program": "our DFT code", "energy_above_hull_meV_per_atom": 40, "magnetic_order": "none"}, "run_times": {"this_property": ["Our DFT code, r²SCAN single point with Bader charges (11 atoms, 500 k-points): 19 s on 16 vCPUs (AMD EPYC)."]}}